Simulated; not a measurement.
{"formula": "Ba2In5As5", "space_group": "Pnma", "property": "dielectric response", "method": {"name": "r²SCAN perturbation theory for the field, and r²SCAN+rVV10 finite displacements for the vibrations, at 0 K", "program": "dft", "known_error": "In our tests against measurements, in r²SCAN, electronic permittivities of main-group and closed-shell compounds were typically 4% too high (65 crystals), and static ones from 20 to 40 were 16% off (20, mostly measured at room temperature)."}, "notes": ["In our tests on crystals that have gaps under 1.5 eV and no Pb or Bi, the electronic permittivity was up to 40% off.", "The indices and the reflectance, at normal incidence, hold well below the gap and above the vibrations, and the polarisability is by Clausius and Mossotti's relation. A single permittivity is a mean over directions, and the single index and the reflectance follow from the mean electronic permittivity. The principal indices are listed lowest first, and the birefringence is their spread.", "Tensors have x along a and y in the plane of a and b, and a Born tensor is that of the atom at its site's listed position, with a row for each direction of the field. An element's sites are numbered in the structure's order.", "The listed frequencies are harmonic, at Γ and transverse, with each degenerate set given once. Stability away from Γ wasn't calculated."], "caution": "The crystal's structure or ground state is in some doubt; see the notes after the results.", "structure": {"cell": {"a": 17.584, "b": 4.295, "c": 18.008}, "sites": [["Ba", "4c", 0.0204, 0.25, 0.1213], ["Ba", "4c", 0.0423, 0.25, 0.631], ["In", "4c", 0.1577, 0.25, 0.312], ["In", "4c", 0.173, 0.25, 0.9418], ["In", "4c", 0.2894, 0.25, 0.6271], ["In", "4c", 0.3115, 0.25, 0.2791], ["In", "4c", 0.3291, 0.25, 0.9721], ["As", "4c", 0.0821, 0.25, 0.4429], ["As", "4c", 0.1036, 0.25, 0.8094], ["As", "4c", 0.3042, 0.25, 0.1259], ["As", "4c", 0.3861, 0.25, 0.5119], ["As", "4c", 0.3935, 0.25, 0.7367]], "relaxed_in": "r²SCAN+rVV10", "starting_structure": "a measured one from the Crystallography Open Database"}, "values": {"static_permittivity": 21.7, "electronic_permittivity": 12.8, "ionic_permittivity": 8.9, "refractive_index": 3.58, "principal_refractive_indices": [3.538, 3.567, 3.646], "birefringence": 0.108, "reflectance_below_the_gap": 0.318, "electronic_polarisability_Å3_per_formula_unit": 64.8, "static_permittivity_tensor": [[23.4, 0, 0], [0, 19.2, 0], [0, 0, 22.7]], "electronic_permittivity_tensor": [[12.5, 0, 0], [0, 12.7, 0], [0, 0, 13.3]], "born_charges_e": [{"site": "Ba1", "mean": 3.09, "tensor": [[4.05, 0, -0.09], [0, 2.92, 0], [0.15, 0, 2.29]]}, {"site": "Ba2", "mean": 3.27, "tensor": [[4.75, 0, 0.29], [0, 2.03, 0], [0.06, 0, 3.04]]}, {"site": "In1", "mean": 1.9, "tensor": [[0.83, 0, 0], [0, 2.56, 0], [-0.57, 0, 2.29]]}, {"site": "In2", "mean": 2.05, "tensor": [[1.28, 0, -0.1], [0, 2.6, 0], [0.54, 0, 2.27]]}, {"site": "In3", "mean": 2.19, "tensor": [[1.43, 0, 0.18], [0, 2.59, 0], [-0.01, 0, 2.56]]}, {"site": "In4", "mean": 2.14, "tensor": [[0.96, 0, 0.29], [0, 2.78, 0], [0.85, 0, 2.7]]}, {"site": "In5", "mean": 2.18, "tensor": [[1.15, 0, -0.49], [0, 2.66, 0], [-1.09, 0, 2.74]]}, {"site": "As1", "mean": -3.54, "tensor": [[-3.4, 0, -0.26], [0, -3.65, 0], [-0.1, 0, -3.56]]}, {"site": "As2", "mean": -3.53, "tensor": [[-2.91, 0, -0.14], [0, -4.0, 0], [0.07, 0, -3.68]]}, {"site": "As3", "mean": -3.31, "tensor": [[-2.66, 0, 0.07], [0, -3.22, 0], [0.3, 0, -4.05]]}, {"site": "As4", "mean": -3.25, "tensor": [[-2.85, 0, -0.23], [0, -3.6, 0], [0.44, 0, -3.3]]}, {"site": "As5", "mean": -3.2, "tensor": [[-2.64, 0, -0.05], [0, -3.66, 0], [-0.49, 0, -3.29]]}], "infrared_active_frequencies_cm-1": [32, 37, 46, 46, 51, 57, 58, 61, 63, 64, 65, 66, 68, 68, 73, 74, 76, 77, 79, 81, 82, 85, 90, 92, 98, 98, 106, 110, 132, 133, 138, 142, 155, 156, 159, 160, 162, 168, 169, 172, 174, 174, 175, 179, 180, 180, 183, 184, 190, 192, 192, 198, 202, 202, 205, 212, 213], "permittivity_that_each_adds": [0.12, 0.0, 0.01, 0.03, 0.01, 0.05, 0.01, 0.09, 0.0, 0.01, 0.03, 0.0, 0.14, 0.55, 0.14, 0.18, 0.35, 0.0, 0.12, 0.13, 0.66, 0.02, 0.03, 0.27, 1.14, 0.02, 0.01, 0.0, 0.53, 0.0, 0.0, 0.0, 0.01, 0.02, 0.07, 0.02, 0.07, 0.01, 1.46, 0.45, 0.12, 0.01, 0.63, 0.82, 0.08, 0.09, 0.01, 0.01, 0.22, 0.05, 0.07, 0.0, 0.04, 0.01, 0.0, 0.0, 0.0], "other_optical_frequencies_cm-1": [30, 37, 37, 38, 38, 40, 41, 42, 48, 48, 49, 50, 51, 52, 53, 53, 58, 58, 61, 64, 64, 64, 65, 66, 66, 68, 70, 71, 72, 72, 73, 73, 77, 77, 81, 82, 83, 84, 92, 94, 105, 110, 113, 114, 130, 131, 137, 137, 154, 156, 157, 160, 161, 169, 169, 174, 175, 175, 176, 176, 177, 178, 178, 178, 178, 180, 181, 181, 181, 186, 187, 188, 189, 189, 190, 191, 194, 196, 203, 203, 205, 212, 213], "highest_polar_longitudinal_frequency_cm-1": 216}, "ground_state": {"method": "r²SCAN+rVV10", "program": "dft", "energy_above_hull_meV_per_atom": 0, "magnetic_order": "none"}, "notes_on_the_results": {"notes": ["Of the 8.90 that the ions add to the mean permittivity, 1.46 comes from the vibration at 169 cm⁻¹ (kinetic energy 66% As and 32% In), 1.14 from that at 98 cm⁻¹ (60% Ba, 23% In and 18% As) and 0.82 from that at 179 cm⁻¹ (71% As and 28% In). The lowest vibration that adds 0.1 or more is at 32 cm⁻¹ (42% In, 30% As and 27% Ba), and adds 0.12. The polar vibrations' mean frequency, weighted by what each adds and taken over inverse squares, is 98 cm⁻¹.", "The lowest optical vibration's kinetic energy is 62% In and 30% As, and the highest one's 65% In and 35% As.", "The structure's symmetry forbids piezoelectricity.", "The remaining notes are on the crystal's structure and ground state.", "In r²SCAN+rVV10, a gap as narrow as this crystal's is often half the real one, or less."]}, "run_times": {"this_property": ["r²SCAN+rVV10 finite-difference Γ-point phonons with their ground state (48 atoms, 32 k-points): 2.7 h on 16 vCPUs (Intel Xeon).", "r²SCAN DFPT permittivity and Born charges with their ground state (48 atoms, 32 k-points, 720-point k-mesh for the field's response in a reduced basis): 39 min on 32 vCPUs (AMD EPYC).", "Together these used 63 vCPU-hours."]}}